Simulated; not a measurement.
{"formula": "SrPtZn4", "space_group": "P-6m2", "property": "relaxed structure and formation energy", "method": {"name": "r²SCAN", "program": "our DFT code", "known_error": "On alloys and other crystals with few anions or none in our tests, it missed measured formation enthalpies by 0.05 eV per atom and volumes by 1.5% on average. Its competing phases and elements may have used any of our builds. Put on one zero, their energies agreed within 0.13 meV per atom in nine of ten, but about one magnetic run in fifty ended in another state."}, "notes": ["A learned potential took the relaxation's first steps, and DFT finished it. No distortion of lower symmetry was looked for, except any that an order of spins or orbitals brings, so the crystal may be unstable against one.", "The values with spin–orbit coupling rest on a further run, with no atom moved. All the others leave it out. In our tests on six compounds, our DFT code and VASP differed by 0.01 eV per atom on average in the coupling's effect on the formation energy.", "The hull is built from a list of measured and predicted phases of these elements, in the same method. Most of those were relaxed by a learned potential and then loosely by DFT, which in a few left the potential's cell as it was.", "In our tests the cohesive energies of 22 transition metals missed by 0.4 eV per atom on average, and a compound carries its elements' errors in proportion.", "The states at the Fermi level are averaged over about 0.1 eV.", "A label such as Zn1 counts that element's sites, in the structure's order.", "The formation energy is relative to fcc Sr (ferromagnetic in r²SCAN, unlike the real metal; the moments lower that metal by about 8 meV per Sr atom), fcc Pt and hcp Zn.", "Our list of phases has no other structure of this formula, so none was compared."], "values": {"formation_energy_eV_per_atom": -0.439, "energy_above_hull_meV_per_atom": 44, "cohesive_energy_eV_per_atom": 2.67, "band_gap_eV": 0.0, "states_at_fermi_level_per_eV_per_atom": 0.51, "unenhanced_sommerfeld_coefficient_mJ_per_K2_per_mol_of_atoms": 1.19, "density_g_per_cm3": 8.23, "volume_Å3_per_atom": 18.29, "magnetic_order": "none", "formation_energy_with_spin_orbit_eV_per_atom": -0.429, "band_gap_with_spin_orbit_eV": 0.0, "states_at_fermi_level_with_spin_orbit_per_eV_per_atom": 0.51, "dimensions_of_bonding": 3, "is_polar": false, "nearest_neighbours_Å": {"Pt–Zn": 2.63, "Zn–Zn": 2.65, "Sr–Pt": 3.16}, "neighbours": {"Sr": "3 Pt at 3.16 Å and 15 Zn (3 at 3.16 and 12 at 3.46 Å)", "Pt": "9 Zn (6 at 2.63 and 3 at 3.16 Å) and 3 Sr at 3.16 Å", "Zn1": "6 Zn at 2.65 Å, 3 Sr at 3.16 Å and 3 Pt at 3.16 Å", "Zn2": "2 Pt at 2.63 Å, 6 Zn (2 at 2.65, 2 at 2.72 and 2 at 2.76 Å) and 4 Sr at 3.46 Å [icosahedron]"}, "lowest_mixture_of_other_formulas": [{"formula": "SrPtZn2", "space_group": "Pnma", "share_of_atoms": 0.458, "formation_energy_eV_per_atom": -0.632, "structure_is_by_analogy": true}, {"formula": "Sr4Zn51", "space_group": "R-3", "share_of_atoms": 0.359, "formation_energy_eV_per_atom": -0.219, "structure_is_from": "the Materials Project"}, {"formula": "SrPt2Zn4", "space_group": "P4_2/mnm", "share_of_atoms": 0.183, "formation_energy_eV_per_atom": -0.633, "structure_is_by_analogy": true}], "energy_above_that_mixture_meV_per_atom": 44}, "structure": {"cell": {"a": 5.477, "c": 4.225}, "sites": [["Sr", "1a", 0, 0, 0], ["Pt", "1c", "1/3", "2/3", 0], ["Zn", "1e", "2/3", "1/3", 0], ["Zn", "3k", 0.4988, 0.5012, 0.5]], "relaxed_in": "r²SCAN", "before_relaxation": {"source": "a calculated one, made by putting other elements into a structure from the Materials Project or the Crystallography Open Database and relaxing it with the learned potential PET-OMat", "space_group": "P-6m2", "cell": {"a": 5.555, "c": 4.259}, "sites": [["Sr", "1a", 0, 0, 0], ["Pt", "1c", "1/3", "2/3", 0], ["Zn", "1e", "2/3", "1/3", 0], ["Zn", "3k", 0.4987, 0.5013, 0.5]]}}, "notes_on_the_results": {"notes": ["No lower state came from starting with parallel or opposed spins."]}, "run_times": {"relaxation_and_ground_state": ["Our DFT code, r²SCAN single point, 10 runs: from 8 s (6 atoms, 480 k-points, light settings) to 16 s (12 atoms, 245 k-points, spin-polarised, light settings) on 4 vCPUs (AMD EPYC), summing to 1.8 min.", "Our DFT code, r²SCAN single point, 2 runs (12 atoms, spin-polarised, light settings): 9 s (240 k-points) and 13 s (216 k-points) on 16 vCPUs (AMD EPYC).", "Our DFT code, r²SCAN relaxation (6 atoms, 441 k-points, 5 steps): 14 s on 4 vCPUs (AMD EPYC).", "Our DFT code, r²SCAN single point with band energies (6 atoms, 441 k-points, bands at 171 k-points): 17 s on 4 vCPUs (AMD EPYC).", "Our DFT code, r²SCAN single point with density of states (6 atoms, 189 k-points, 1,512-point k-mesh for the density of states): 18 s on 4 vCPUs (AMD EPYC).", "Our DFT code, r²SCAN+SOC single point with density of states (6 atoms, 189 k-points, 1,512-point k-mesh for the density of states): 13 s on 16 vCPUs (AMD EPYC).", "Together these used 20 vCPU-minutes."]}}